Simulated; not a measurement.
{"formula": "Y2Ru5SnB2", "space_group": "P4/mbm", "property": "Mössbauer parameters", "of": {"nucleus": "99Ru"}, "method": {"name": "r²SCAN", "program": "dft", "known_error": "In our tests its isomer shifts missed 11 measured ones by 0.06 mm/s on average, of a range of 1.9."}, "notes": ["The parameters are for atoms at rest. Velocities are for the γ ray of 89.4 keV. The coupling is eQVzz, for the excited level's tabulated quadrupole moment Q of +231 mb (Stone, IAEA, INDC(NDS)-0833, 2021). A site's number counts its element's sites in the structure's order.", "The isomer shift is against Ru metal, from the density at the nucleus by a straight line that is fitted to the measured shifts of 11 sites. Four of those are complex ions, which we calculated in salts of our own choice. We haven't compared this nucleus's calculated couplings with measured ones.", "Spin–orbit coupling is left out, which can move the gradients at and beside Sn. In our tests it moved some heavy elements' by next to nothing, and Bi's in Bi₂Se₃ by over half.", "Where the asymmetry is near 1, the signs and Vzz's axis say little."], "structure": {"cell": {"a": 9.682, "c": 3.126}, "sites": [["Y", "4g", 0.1762, 0.6762, 0], ["Ru", "2c", 0, 0.5, 0.5], ["Ru", "8j", 0.07, 0.2239, 0.5], ["Sn", "2a", 0, 0, 0], ["B", "4g", 0.3795, 0.8795, 0]], "relaxed_in": "r²SCAN", "starting_structure": "a calculated one from the Alexandria database"}, "values": {"sites": {"Ru1": {"isomer_shift_mm_per_s": -0.17, "quadrupole_coupling_mm_per_s": -0.55, "Vzz_1e21_V_per_m2": -7.15, "asymmetry": 0.91, "Vzz_axis": "at right angles to c"}, "Ru2": {"isomer_shift_mm_per_s": -0.38, "quadrupole_coupling_mm_per_s": 0.22, "Vzz_1e21_V_per_m2": 2.9, "asymmetry": 0.45, "Vzz_axis": "at right angles to c"}}, "mean_isomer_shift_mm_per_s": -0.34}, "ground_state": {"method": "r²SCAN", "program": "dft", "energy_above_hull_meV_per_atom": 4, "magnetic_order": "none"}, "notes_on_the_results": {"notes": ["At Ru2, a coarser mesh of k-points changes the quadrupole coupling by 0.03 mm/s.", "By Löwdin's projections, Ru1's d orbitals hold 7.29 electrons, and dxy + dx²−y² − (dxz + dyz)/2 − dz² is +0.28, with z along the axis of Vzz; Ru2's d orbitals hold 7.43 electrons, and dxy + dx²−y² − (dxz + dyz)/2 − dz² is −0.31, with z along the axis of Vzz. These counts move charge from anions to cations, so they compare only between sites with like neighbours, and to about 0.03 electron. A positive imbalance makes Vzz more positive, but uneven p orbitals, which aren't counted, often outweigh it."]}, "run_times": {"this_property": ["r²SCAN single point with electric field gradients, 2 runs (20 atoms): 22 s (640 k-points) and 24 s (288 k-points) on 16 vCPUs (Intel Xeon).", "r²SCAN single point (20 atoms, 288 k-points): 39 s on 16 vCPUs (Intel Xeon).", "Together these used 23 vCPU-minutes."]}}